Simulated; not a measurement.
{"formula": "ZrRuB4", "space_group": "Pbam", "property": "Mössbauer parameters", "of": {"nucleus": "99Ru"}, "method": {"name": "r²SCAN", "program": "dft", "known_error": "In our tests its isomer shifts missed 11 measured ones by 0.06 mm/s on average, of a range of 1.9."}, "notes": ["The parameters are for atoms at rest. Velocities are for the γ ray of 89.4 keV. The coupling is eQVzz, for the excited level's tabulated quadrupole moment Q of +231 mb (Stone, IAEA, INDC(NDS)-0833, 2021).", "The isomer shift is against Ru metal, from the density at the nucleus by a straight line that is fitted to the measured shifts of 11 sites. Four of those are complex ions, which we calculated in salts of our own choice. We haven't compared this nucleus's calculated couplings with measured ones."], "structure": {"cell": {"a": 5.847, "b": 11.35, "c": 3.437}, "sites": [["Zr", "4g", 0.1303, 0.1492, 0], ["Ru", "4g", 0.1397, 0.4048, 0], ["B", "4h", 0.0269, 0.6941, 0.5], ["B", "4h", 0.1152, 0.5475, 0.5], ["B", "4h", 0.1322, 0.9695, 0.5], ["B", "4h", 0.2055, 0.8121, 0.5]], "relaxed_in": "r²SCAN", "starting_structure": "a calculated one from the Open Quantum Materials Database"}, "values": {"sites": {"Ru": {"isomer_shift_mm_per_s": -0.27, "quadrupole_coupling_mm_per_s": 0.07, "Vzz_1e21_V_per_m2": 0.85, "asymmetry": 0.22, "Vzz_axis": "at 86° to its shortest bond (to B)"}}}, "ground_state": {"method": "r²SCAN", "program": "dft", "energy_above_hull_meV_per_atom": 33, "magnetic_order": "none"}, "notes_on_the_results": {"notes": ["By Löwdin's projections, Ru's d orbitals hold 7.13 electrons, and dxy + dx²−y² − (dxz + dyz)/2 − dz² is −0.07, with z along the axis of Vzz. These counts move charge from anions to cations, so they compare only between sites with like neighbours, and to about 0.03 electron. A positive imbalance makes Vzz more positive, but uneven p orbitals, which aren't counted, often outweigh it."]}, "run_times": {"this_property": ["r²SCAN single point with electric field gradients, 2 runs (24 atoms): 9 s (832 k-points) and 9 s (360 k-points) on 16 vCPUs.", "r²SCAN single point (24 atoms, 360 k-points): 15 s on 16 vCPUs (Intel Xeon).", "Together these used 8.8 vCPU-minutes."]}}